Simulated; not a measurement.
{"formula": "ZnAl10O16", "space_group": "R3m", "property": "Seebeck coefficient against doping and temperature", "of": {"carriers": "electrons"}, "method": {"name": "Boltzmann equation at a constant relaxation time, on HSE06's bands with spin–orbit coupling, as our own script fitted them to its levels and r²SCAN's", "program": "The DFT code and BoltzTraP2 26.3.1", "known_error": "In our only tests with gaps over 1 eV in r²SCAN, on three oxides and TiCoSb, whose gaps reach 2.2 eV, it fell short of all 14 measured coefficients, typically by a third. Our checks add no k-points between the lines that a note describes, so a value can occasionally be off by several times what they show, above all where many bands cross near an edge, as in a supercell."}, "notes": ["But for a few atoms, the crystal's cell is nearly 2 copies of a smaller one. The smaller cell's bands and phonon branches are folded into this one's zone, so a gap may be direct, or a state or mode lie at Γ, only by that folding.", "Each mass is that of one parabolic band with as many electrons and the same conductivity or Seebeck coefficient.", "The values without an axis are for grains of all orientations side by side.", "While one sign of carrier conducts, the coefficient depends on how the relaxation time changes with energy, and not on its length. The second set of values has scattering in proportion to the density of states, which in doped crystals missed measurements by more, nearly always falling short, and sometimes had the wrong sign.", "The highest power factor is sought among the dopings of 10¹⁷ to 10²¹ per cm³ that give the coefficient the carriers' own sign, and leave the Fermi level within 0.5 eV of the gap.", "Doping only moves the Fermi level in the static crystal's bands, which is crude at 10²¹ per cm³. Phonon drag and polarons are left out, and whether the crystal can be so doped or so heated isn't calculated.", "The remaining notes are on the crystal's structure and ground state.", "The gap in r²SCAN is typically 20 to 30% too narrow, by our tests."], "caution": "Some of these results are doubtful; see the notes after them.", "values": {"net_doping_per_cm3": [1e+18, 1e+19, 1e+20, 1e+21], "seebeck_coefficient_microvolt_per_K": {"300 K": [-375, -187, -55, null], "600 K": [-464, -270, -104, null], "900 K": [-518, -322, -143, null]}, "seebeck_coefficient_with_scattering_by_density_of_states_microvolt_per_K": {"300 K": [-330, -148, -34, null], "600 K": [-417, -225, -69, null], "900 K": [-468, -273, -100, null]}, "seebeck_coefficient_by_axis_microvolt_per_K": {"a": {"300 K": [-375, -187, -56, null], "600 K": [-465, -271, -105, null], "900 K": [-519, -323, -144, null]}, "c": {"300 K": [-374, -186, -55, null], "600 K": [-463, -269, -102, null], "900 K": [-515, -319, -139, null]}}, "conductivity_over_relaxation_time_1e18_per_ohm_m_s": {"300 K": [0.07, 0.69, 6.6, null], "600 K": [0.068, 0.68, 6.5, null], "900 K": [0.066, 0.66, 6.3, null]}, "conductivity_over_relaxation_time_by_axis_1e18_per_ohm_m_s": {"a": {"300 K": [0.071, 0.7, 6.7, null], "600 K": [0.069, 0.69, 6.6, null], "900 K": [0.067, 0.67, 6.5, null]}, "c": {"300 K": [0.068, 0.67, 6.3, null], "600 K": [0.066, 0.65, 6.2, null], "900 K": [0.063, 0.63, 6.0, null]}}, "fermi_level_above_the_conduction_band_bottom_eV": {"300 K": [-0.05, 0.03, 0.19, null], "600 K": [-0.15, -0.02, 0.18, null], "900 K": [-0.27, -0.09, 0.16, null]}, "conductivity_mass_in_electron_masses": {"300 K": [0.4, 0.41, 0.43, null], "600 K": [0.42, 0.42, 0.44, null], "900 K": [0.43, 0.43, 0.45, null]}, "seebeck_mass_in_electron_masses": {"300 K": [0.4, 0.4, 0.4, null], "600 K": [0.4, 0.4, 0.41, null], "900 K": [0.4, 0.4, 0.41, null]}, "highest_power_factor_over_relaxation_time_1e10_W_per_m_K2_s": {"300 K": 2.6, "600 K": 7.2, "900 K": 13}, "doping_at_that_power_factor_per_cm3": {"300 K": 2e+19, "600 K": 6e+19, "900 K": 1e+20}, "seebeck_coefficient_at_that_power_factor_microvolt_per_K": {"300 K": -130, "600 K": -134, "900 K": -138}, "gap_of_these_bands_eV": 6.41}, "structure": {"cell": {"a": 5.656, "c": 27.116}, "sites": [["Zn", "3a", 0, 0, 0.0002], ["Al", "3a", 0, 0, 0.1185], ["Al", "3a", 0, 0, 0.3118], ["Al", "3a", 0, 0, 0.5001], ["Al", "3a", 0, 0, 0.6213], ["Al", "9b", 0.1615, 0.8385, 0.8895], ["Al", "9b", 0.1686, 0.8314, 0.3968], ["O", "3a", 0, 0, 0.1874], ["O", "3a", 0, 0, 0.4344], ["O", "3a", 0, 0, 0.6878], ["O", "3a", 0, 0, 0.9273], ["O", "9b", 0.1542, 0.8458, 0.2676], ["O", "9b", 0.165, 0.835, 0.7629], ["O", "9b", 0.166, 0.834, 0.5237], ["O", "9b", 0.1875, 0.8125, 0.0217]], "relaxed_in": "r²SCAN", "starting_structure": "a calculated one from the Materials Project"}, "ground_state": {"method": "r²SCAN", "program": "dft", "energy_above_hull_meV_per_atom": 29, "magnetic_order": "none"}, "notes_on_the_results": {"notes": ["The bands are r²SCAN's, corrected by a fit to HSE06's own levels at 35 k-points. Near the edges the fit misses a point that is left out of it by about 4 meV, on average.", "The bands have a gap of 6.41 eV, against a gap of 5.33 eV in r²SCAN with spin–orbit coupling.", "Within 0.3 eV of their bottom, the conduction bands have minima at Γ (one valley).", "The sums count the calculated bands' states within 1.2 eV of the band edges, with BoltzTraP2's limit on the Fermi function's argument (fd._FD_XMAX) set to 60. For the second set, our script finds the mean squared velocity at each energy in bins of 0.005 meV, on up to eight randomly shifted k-meshes.", "BoltzTraP2 interpolated the bands from 214 k-points that symmetry leaves distinct, and misses further points near the edges by about 1 meV. The crystal's lattice planes lie up to 9.0 Å apart, so each k-point near a band edge was put on a line of 16 across the zone, at right angles to those planes. As a check, the sums were repeated with lines of half as many, and with a Fourier series that is smoother from one line to the next, each time with other random shifts. That changes the given tables of Seebeck coefficients and conductivities by 1% or less, with a coefficient's size taken as at least 86 μV/K and at most 500.", "A null Seebeck coefficient at one doping is where the Fermi level would lie over 0.5 eV beyond the gap, which wasn't calculated."]}, "run_times": {"this_property": ["r²SCAN+SOC single point with band energies, 7 runs (27 atoms, 32 k-points): from 15 s (bands at 5 k-points) to 2.0 min (bands at 76 k-points) on 16 vCPUs, summing to 4.9 min.", "Gaussian-process model of a hybrid's correction to the bands, 3 runs: 1 s each on 4 vCPUs (AMD EPYC), summing to 3 s.", "HSE06+SOC single point with band energies, 3 runs (27 atoms, 25 k-points, light settings): from 4.9 min (bands at 9 k-points) to 5.8 min (bands at 12 k-points) on 16 vCPUs (AMD EPYC), summing to 16 min.", "BoltzTraP2, band interpolation and Boltzmann transport, 3 runs (27 atoms, 20 bands): from 44 s (214 irreducible k-points) to 60 s (150 irreducible k-points) on 4 vCPUs (AMD EPYC), summing to 2.6 min.", "BoltzTraP2, band interpolation and search for valleys (27 atoms, 20 bands, 68 irreducible k-points): 4 s on 4 vCPUs (AMD EPYC).", "Together these used 5.8 vCPU-hours."]}}